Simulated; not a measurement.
{"material": "amorphous SiO₂/largely crystalline HfO₂ with an oxide layer of 75% Mo and 25% In", "family": "dipole layers between amorphous silica and largely crystalline hafnia", "design": {"dopant": "Mo", "codopant": "In", "share": 25}, "added_cations_1e14_per_cm2": {"In": 1.81, "Mo": 5.44}, "method": "Learned potentials made this structure. NEP89 quenched the two films, and PET-MAD relaxed them, and then, with every mass set to 25 u, melted the middle of the stack at 5000 K, held it at 3200 K for 4.5 ps, cooled it to 1400 K in 9 ps and then to 100 K, and relaxed it. r²SCAN at 500 eV (PAW, Γ point, dipole correction) then relaxed it for up to 12 steps, towards 0.12 eV/Å. Atoms tagged 0 stayed where the potentials put them, and those tagged 2 moved as one body. The undoped stacks' and crystalline oxides' values were calculated beforehand in the DFT code, with the same PAW files. A threshold shift is the vacuum step of a blank, which is the same stack with a layer of HfO₂, less this stack's.", "check_against_measurements": "This method missed its check: for six elements, differences between mean shifts were 0.32 V off, where 0.25 was allowed and predicting no change gives 0.44. That supports a large change's direction, and not its size. The other quantities are unchecked. No measured shift was compared for In. No measured shift was compared for Mo.", "limits": "There is no silicon channel, gate metal or fixed charge, and the layer was put at the interface by hand. The potentials have no explicit long-range electrostatics. PET-MAD's energies favour large dipoles more than r²SCAN's do, so it probably exaggerates differences between layers. The slab's free faces can set its gap. The melt's height is fixed by an assumed volume for each oxide, which the added thickness mostly repeats.", "note": "This is one small glass. Its step scatters from glass to glass by 0.6 to 1.2 V, depending on the layer, so only the mean of many is a prediction. A state's shares are as the DFT code divides it among the atoms, and another division would give other shares.", "zero_of_the_shifts": "The blank only adds HfO₂ to HfO₂, which should shift nothing, yet its vacuum step lies 0.26 ± 0.05 V from that of the stack with no layer, for an unknown cause. So the zero of these shifts is unsure by about that much, and those from the blank were mostly more negative than the measured ones.", "threshold_shift_of_all_cells_V": {"mean": -0.289, "standard_error": 0.073, "cells": 125, "mean_from_the_stack_with_no_layer": -0.028}, "r2SCAN": {"vacuum_step_hafnia_less_silica_eV": -2.033, "slab_gap_eV": 2.055, "highest_filled_state_shares": {"Si": 0.0, "O": 0.94, "Hf": 0.06, "Mo": 0.0, "In": 0.0}, "lowest_empty_state_shares": {"Si": 0.01, "O": 0.38, "Hf": 0.01, "Mo": 0.59, "In": 0.0}, "threshold_shift_V": 0.238, "largest_force_left_eV_per_angstrom": 0.055, "dopants": {"In": {"effective_coordination_number": 4.91, "oxygen_bond_angstrom": 2.122, "share_of_its_oxygens_on_Si": 0.44, "share_of_its_oxygens_on_Hf": 0.11}, "Mo": {"effective_coordination_number": 3.93, "oxygen_bond_angstrom": 1.775, "share_of_its_oxygens_on_Si": 0.09, "share_of_its_oxygens_on_Hf": 0.39}}, "Si_O_Si_bridges": 45, "oxygens_on_one_Si": 6, "O_O_bonds": 0}, "structure_from_the_learned_potentials": {"cell_angstrom": [10.5, 10.5, 30.0], "elements": "Si O O Si O O Si O O O O O O O O O O O Si Si O Si O O O O Si Si O O Si O O Si Si O Si O Si Si O O O O Si Si O O O O O O O Si Si O O O Si Si Si O O Si O O O Si O O O Si O O O O Hf O O O O Hf O O O O Hf O O O O O O Hf O Hf O O Hf O O O O Hf Hf Hf Hf Hf O Hf Hf Hf Hf O Hf Hf Hf O Hf O O O O Hf O Hf O O O O O O O O O O Hf O O Hf O Hf O O O Mo In O Mo O Mo O O O O O O O O In O O O O O O Mo Mo O O Mo O O", "tags": "00100110100011011001000010011011101100100111100001101101110010010111010111121121111211222212122221221222112121112122112211122111221212221122211211111111111111111111111111111", "positions_angstrom": [[9.808, 4.388, 5.904], [6.827, 3.411, 7.697], [7.541, 5.256, 12.457], [0.954, 9.727, 6.351], [6.502, 7.398, 5.355], [4.756, 6.784, 9.899], [2.973, 4.474, 9.057], [2.878, 5.903, 8.26], [8.549, 7.432, 9.707], [0.759, 0.532, 5.365], [5.803, 4.938, 5.907], [9.678, 7.114, 7.359], [2.644, 7.349, 11.389], [4.729, 10.275, 10.656], [9.866, 4.404, 7.518], [2.956, 8.354, 8.979], [9.493, 0.281, 9.437], [4.779, 7.23, 7.192], [6.358, 0.833, 6.339], [8.964, 0.049, 10.927], [8.28, 4.0, 5.509], [10.03, 7.358, 5.796], [0.396, 3.266, 5.411], [7.738, 0.859, 7.238], [6.23, 4.45, 10.19], [0.888, 8.255, 5.67], [6.811, 3.658, 6.101], [9.942, 6.964, 10.427], [9.296, 9.52, 17.379], [4.859, 0.7, 7.055], [0.027, 4.211, 8.959], [2.138, 9.936, 10.933], [6.19, 0.799, 12.54], [3.263, 0.778, 7.489], [5.82, 3.371, 9.028], [3.179, 4.83, 10.648], [3.914, 7.117, 8.535], [10.159, 9.804, 7.373], [6.042, 0.697, 10.871], [6.037, 6.415, 6.55], [4.265, 3.652, 8.516], [9.723, 6.632, 11.991], [5.855, 1.939, 9.816], [1.569, 3.72, 8.862], [3.799, 6.243, 11.112], [0.844, 1.93, 6.216], [7.196, 6.24, 7.709], [6.655, 10.052, 5.358], [10.175, 5.834, 5.229], [9.898, 3.988, 12.31], [10.498, 5.62, 9.74], [2.39, 1.992, 6.779], [3.237, 1.717, 11.684], [3.277, 0.546, 10.606], [7.415, 8.677, 5.752], [9.076, 9.394, 12.035], [9.662, 3.157, 9.816], [3.094, 1.017, 9.067], [9.21, 0.554, 7.885], [8.287, 7.394, 8.127], [9.278, 2.843, 11.349], [6.299, 2.237, 5.494], [8.869, 8.301, 5.108], [2.057, 8.453, 10.341], [10.222, 1.77, 7.416], [5.417, 3.623, 12.66], [7.38, 10.433, 10.506], [6.622, 4.069, 11.753], [7.6, 8.695, 7.394], [9.63, 1.325, 11.731], [2.43, 9.941, 7.019], [9.134, 5.352, 12.768], [6.216, 7.98, 20.511], [5.853, 6.16, 15.021], [7.905, 5.665, 19.263], [6.24, 9.07, 24.881], [8.198, 0.878, 17.095], [9.762, 0.272, 21.198], [2.742, 9.073, 24.883], [6.226, 5.472, 21.258], [8.206, 0.4, 19.091], [9.886, 9.637, 19.406], [6.272, 2.826, 20.978], [4.487, 6.667, 22.878], [9.444, 8.087, 20.595], [6.826, 8.034, 16.864], [4.485, 2.67, 24.455], [9.738, 6.631, 24.84], [0.989, 9.392, 23.07], [2.739, 3.818, 24.892], [9.445, 6.885, 16.652], [6.236, 1.377, 24.826], [9.959, 4.374, 17.374], [2.739, 0.007, 23.349], [0.981, 1.422, 22.87], [6.241, 0.008, 23.353], [4.485, 1.417, 22.869], [0.954, 8.327, 19.198], [9.74, 0.012, 23.356], [9.74, 9.075, 24.887], [9.736, 5.58, 21.188], [4.49, 9.39, 23.064], [7.989, 1.421, 22.873], [4.49, 7.924, 24.459], [1.02, 1.598, 20.848], [6.211, 4.248, 19.521], [0.986, 2.67, 24.46], [2.892, 4.325, 19.537], [6.234, 3.818, 24.882], [1.0, 6.871, 20.653], [7.837, 6.928, 20.821], [9.537, 4.43, 19.429], [7.992, 7.924, 24.46], [2.077, 1.151, 16.077], [6.237, 5.258, 23.358], [2.738, 5.259, 23.365], [4.588, 6.916, 20.812], [7.868, 10.249, 15.448], [0.99, 7.926, 24.464], [9.737, 1.379, 24.83], [4.522, 3.083, 19.259], [2.672, 0.243, 21.231], [0.836, 3.583, 15.324], [9.739, 5.261, 23.366], [7.992, 6.67, 22.877], [2.692, 9.666, 19.32], [9.95, 2.827, 20.582], [4.484, 5.632, 19.276], [7.99, 4.144, 23.072], [7.993, 9.392, 23.067], [2.984, 8.057, 20.536], [2.739, 6.631, 24.836], [3.816, 0.135, 14.449], [2.735, 1.376, 24.82], [0.988, 4.145, 23.078], [6.242, 6.628, 24.83], [7.896, 1.602, 20.715], [6.293, 0.382, 21.251], [4.484, 4.141, 23.067], [7.987, 2.672, 24.459], [9.736, 3.821, 24.892], [4.579, 1.525, 20.693], [4.319, 0.235, 19.256], [0.985, 6.672, 22.882], [3.568, 7.89, 14.922], [1.09, 2.444, 16.645], [7.581, 9.801, 13.362], [1.455, 6.062, 16.053], [4.965, 7.159, 14.01], [7.925, 3.088, 19.116], [6.059, 2.838, 16.361], [9.517, 5.465, 14.36], [4.567, 6.135, 12.535], [2.933, 9.389, 17.252], [4.708, 2.73, 15.224], [6.029, 4.289, 17.346], [7.687, 2.859, 11.552], [7.69, 2.593, 15.714], [10.014, 1.705, 17.079], [4.489, 1.896, 13.272], [6.154, 1.376, 17.373], [0.496, 8.14, 10.147], [5.887, 8.522, 13.441], [2.592, 2.83, 20.832], [1.208, 9.391, 14.916], [8.293, 7.983, 14.464], [2.79, 9.596, 15.465], [10.393, 5.454, 15.988], [1.019, 0.428, 19.175], [1.95, 3.207, 18.014], [8.328, 8.349, 16.171], [2.714, 5.579, 21.231], [1.005, 5.363, 19.33]]}, "structure_after_r2SCAN": {"cell_angstrom": [10.5, 10.5, 30.0], "elements": "Si O O Si O O Si O O O O O O O O O O O Si Si O Si O O O O Si Si O O Si O O Si Si O Si O Si Si O O O O Si Si O O O O O O O Si Si O O O Si Si Si O O Si O O O Si O O O Si O O O O Hf O O O O Hf O O O O Hf O O O O O O Hf O Hf O O Hf O O O O Hf Hf Hf Hf Hf O Hf Hf Hf Hf O Hf Hf Hf O Hf O O O O Hf O Hf O O O O O O O O O O Hf O O Hf O Hf O O O Mo In O Mo O Mo O O O O O O O O In O O O O O O Mo Mo O O Mo O O", "tags": "00100110100011011001000010011011101100100111100001101101110010010111010111121121111211222212122221221222112121112122112211122111221212221122211211111111111111111111111111111", "positions_angstrom": [[9.808, 4.388, 5.904], [6.827, 3.411, 7.697], [7.572, 5.403, 12.356], [0.954, 9.727, 6.351], [6.502, 7.398, 5.355], [4.713, 6.794, 9.932], [2.97, 4.472, 9.051], [2.878, 5.903, 8.26], [8.545, 7.43, 9.705], [0.759, 0.532, 5.365], [5.803, 4.938, 5.907], [9.678, 7.114, 7.359], [2.529, 7.356, 11.328], [4.727, 10.341, 10.675], [9.866, 4.404, 7.518], [2.973, 8.377, 8.958], [9.45, 0.303, 9.45], [4.779, 7.23, 7.192], [6.358, 0.833, 6.339], [8.974, 0.128, 10.966], [8.28, 4.0, 5.509], [10.03, 7.358, 5.796], [0.396, 3.266, 5.411], [7.738, 0.859, 7.238], [6.28, 4.52, 10.119], [0.888, 8.255, 5.67], [6.811, 3.658, 6.101], [9.982, 7.022, 10.366], [9.09, 9.831, 17.328], [4.859, 0.7, 7.055], [0.045, 4.254, 8.951], [2.151, 9.964, 10.933], [6.119, 0.976, 12.553], [3.263, 0.778, 7.489], [5.827, 3.41, 9.01], [3.154, 4.828, 10.649], [3.914, 7.117, 8.535], [10.159, 9.804, 7.373], [6.017, 0.789, 10.898], [6.037, 6.415, 6.55], [4.265, 3.652, 8.516], [9.814, 6.719, 11.942], [5.86, 2.001, 9.824], [1.57, 3.718, 8.848], [3.709, 6.267, 11.114], [0.844, 1.93, 6.216], [7.196, 6.24, 7.709], [6.655, 10.052, 5.358], [10.175, 5.834, 5.229], [9.902, 4.079, 12.366], [10.57, 5.684, 9.696], [2.39, 1.992, 6.779], [3.203, 1.799, 11.643], [3.268, 0.593, 10.604], [7.415, 8.677, 5.752], [9.074, 9.493, 12.098], [9.67, 3.252, 9.854], [3.094, 1.031, 9.06], [9.21, 0.554, 7.885], [8.287, 7.394, 8.127], [9.298, 2.935, 11.383], [6.299, 2.237, 5.494], [8.869, 8.301, 5.108], [2.034, 8.506, 10.284], [10.222, 1.77, 7.416], [5.419, 3.82, 12.58], [7.371, 10.515, 10.615], [6.66, 4.194, 11.687], [7.6, 8.695, 7.394], [9.656, 1.414, 11.737], [2.43, 9.941, 7.019], [9.152, 5.482, 12.719], [6.073, 8.474, 20.368], [5.699, 6.501, 15.021], [7.781, 6.16, 19.13], [6.096, 9.595, 24.755], [8.031, 1.213, 16.92], [9.625, 0.785, 21.077], [2.598, 9.598, 24.757], [6.085, 5.977, 21.128], [8.103, 0.914, 18.944], [9.741, 10.126, 19.313], [6.115, 3.331, 20.85], [4.343, 7.193, 22.752], [9.284, 8.597, 20.501], [6.715, 8.234, 16.946], [4.341, 3.195, 24.329], [9.594, 7.156, 24.714], [0.845, 9.917, 22.944], [2.595, 4.343, 24.766], [9.384, 7.181, 16.625], [6.092, 1.902, 24.7], [9.877, 4.651, 17.289], [2.595, 0.532, 23.223], [0.837, 1.947, 22.744], [6.097, 0.533, 23.227], [4.341, 1.942, 22.743], [0.805, 8.817, 19.112], [9.596, 0.537, 23.23], [9.596, 9.6, 24.761], [9.605, 6.086, 21.063], [4.346, 9.915, 22.938], [7.845, 1.946, 22.747], [4.346, 8.449, 24.333], [0.885, 2.1, 20.721], [6.068, 4.74, 19.384], [0.842, 3.195, 24.334], [2.741, 4.811, 19.41], [6.09, 4.344, 24.756], [0.862, 7.355, 20.533], [7.69, 7.423, 20.689], [9.403, 4.918, 19.316], [7.848, 8.449, 24.334], [2.011, 1.51, 16.029], [6.093, 5.783, 23.233], [2.594, 5.784, 23.239], [4.456, 7.405, 20.675], [7.661, 10.457, 15.388], [0.846, 8.451, 24.339], [9.593, 1.904, 24.704], [4.374, 3.575, 19.122], [2.525, 0.743, 21.107], [0.793, 3.923, 15.263], [9.595, 5.786, 23.24], [7.848, 7.195, 22.752], [2.548, 10.152, 19.21], [9.838, 3.338, 20.464], [4.334, 6.118, 19.14], [7.846, 4.669, 22.946], [7.849, 9.918, 22.941], [2.858, 8.553, 20.416], [2.595, 7.156, 24.71], [3.772, 0.46, 14.439], [2.591, 1.902, 24.694], [0.844, 4.67, 22.952], [6.098, 7.153, 24.704], [7.745, 2.098, 20.584], [6.15, 0.887, 21.106], [4.34, 4.666, 22.941], [7.843, 3.197, 24.334], [9.592, 4.346, 24.766], [4.426, 2.027, 20.557], [4.146, 0.755, 19.106], [0.841, 7.198, 22.756], [3.411, 8.23, 14.822], [0.971, 2.77, 16.586], [7.478, 9.931, 13.314], [1.393, 6.382, 15.966], [4.788, 7.403, 13.943], [7.792, 3.598, 19.045], [5.945, 3.238, 16.259], [9.437, 5.712, 14.32], [4.392, 6.229, 12.588], [2.791, 9.72, 17.167], [4.593, 3.11, 15.13], [5.94, 4.71, 17.214], [7.705, 2.959, 11.577], [7.567, 2.918, 15.592], [9.877, 1.984, 16.864], [4.443, 2.141, 13.216], [6.038, 1.794, 17.297], [0.469, 8.244, 10.041], [5.743, 8.687, 13.266], [2.457, 3.336, 20.723], [1.098, 9.819, 14.803], [8.089, 8.165, 14.494], [2.675, 9.935, 15.386], [10.336, 5.76, 15.927], [0.878, 0.915, 19.046], [1.78, 3.57, 17.973], [8.177, 8.581, 16.191], [2.57, 6.076, 21.098], [0.868, 5.869, 19.184]]}, "run_times": ["melt and quench of 2 cells with the learned potential PET-MAD, 64 runs (173 atoms): 3,303 to 6,552 s each on 4 vCPUs (AMD EPYC).", "r²SCAN relaxation, 128 runs (173 atoms): 122 to 1,024 s each on 16 vCPUs (AMD EPYC, Intel Xeon).", "HSE06 single point, 3 runs (173 atoms): 577 to 1,211 s each on 16 vCPUs (AMD EPYC, Intel Xeon)."]}